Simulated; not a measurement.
{"formula": "NaBa3PdO6", "space_group": "R-3c", "property": "electric field gradients and quadrupole couplings", "method": {"name": "r²SCAN", "program": "dft", "known_error": "In our tests on 74 crystals, none a known magnet or with a U, 83 quadrupole couplings lay typically 10% from the measured ones, but small ones can be far off, and in four salts with nearly degenerate d orbitals Fe's Mössbauer splittings were mostly 1.6 to 3 times too large."}, "notes": ["The gradients are for atoms at rest. Vzz is the tensor's principal value of largest size. A coupling is the size of eQVzz/h, for the isotope's tabulated quadrupole moment Q (Stone, IAEA, INDC(NDS)-0833, 2021).", "The gradients are those of the magnetic state, whose order, uneven filling of the orbitals or slight distortion can give a site a gradient or an asymmetry that the structure's symmetry forbids. Where it makes a site's atoms differ, the largest is given. An NQR line leaves out the hyperfine field of that order, which would split it.", "The remaining notes are on the crystal's structure and ground state.", "Without a U, r²SCAN can turn an insulating oxide or halide with moments into a metal.", "r²SCAN can give a metal moments that are too large, or that the real one lacks, and can choose the wrong order."], "caution": "Some of these results are doubtful; see the notes after them.", "structure": {"cell": {"a": 10.096, "c": 11.913}, "sites": [["Na", "6a", 0, 0, 0.25], ["Ba", "18e", 0.3592, 0, 0.25], ["Pd", "6b", 0, 0, 0], ["O", "36f", 0.018, 0.1695, 0.4001]], "relaxed_in": "r²SCAN", "starting_structure": "a calculated one from the Open Quantum Materials Database"}, "values": {"sites": {"Na": {"Vzz_1e21_V_per_m2": -1.65, "asymmetry": 0.0, "Vzz_axis": "along c", "isotope": "23Na", "quadrupole_coupling_size_MHz": 4.14, "highest_NQR_line_MHz": 2.07}, "Ba": {"Vzz_1e21_V_per_m2": -11.9, "asymmetry": 0.74, "isotope": "137Ba", "quadrupole_coupling_size_MHz": 67.6, "highest_NQR_line_MHz": 36.8}, "Pd": {"Vzz_1e21_V_per_m2": null}, "O": {"Vzz_1e21_V_per_m2": 11.3, "asymmetry": 0.19, "isotope": "17O", "quadrupole_coupling_size_MHz": 7.01, "highest_NQR_line_MHz": 2.09}}}, "ground_state": {"method": "r²SCAN", "program": "dft", "energy_above_hull_meV_per_atom": 0, "magnetic_order": "ferromagnetic"}, "notes_on_the_results": {"notes": ["In 10²¹ V/m², Vzz comes out as −3.96 (asymmetry 0.00) at Pd. That isn't given as a value, since it's what is left of large parts that cancel, on which our codes have disagreed.", "At Ba and O, a coarser mesh of k-points may change the gradient by up to a quarter, or by 0.04 × 10²¹ V/m² where it is small.", "The remaining notes are on the crystal's structure and ground state.", "The Pd ions lie on a symmetry axis and, by a rough count from the net moment, may have their d level partly filled. Uniform strains that split it led to no clearly lower state, but no run started from a Jahn–Teller distortion that alternates from ion to ion. So r²SCAN could have missed a gap that needs such a distortion, or an order of the orbitals or charges.", "The ground state's Fermi level lies about 0.2 eV below a gap of about 2.1 eV, with 2 holes between them for every 22 atoms."]}, "run_times": {"this_property": ["r²SCAN single point with electric field gradients, 2 runs (22 atoms, spin-polarised): 61 s (250 k-points) and 2.2 min (9×9×9 k-mesh) on 16 vCPUs (Intel Xeon)."]}}